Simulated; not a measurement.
{"formula": "BaFeN3", "space_group": "C2/m", "property": "Bader charges", "method": {"name": "r²SCAN, with Bader's analysis of the density", "program": "our DFT code", "known_error": "In our tests on over 100 crystals, our DFT code's and VASP's mean charges of an element differed by 0.01 e in the median, and by about 0.3 e at most, in perchlorates, where our DFT code's match a calculation with all the electrons."}, "notes": ["Sites are numbered by element in the order of the structure's list, and are given only where an element's atoms differ by 0.05 e or more.", "A Bader charge is not an oxidation state: in a salt it's usually smaller, and in an alloy it also counts how the atoms share the space.", "Our own script averages the atoms' charges, and gives any maximum of the density on a bond between two like atoms of a non-metal or metalloid to those atoms.", "Electrons between the atoms, as in an electride, count as an atom's unless the density has a maximum there.", "The remaining notes are on the crystal's structure and ground state.", "r²SCAN can give a metal moments that are too large, or that the real one lacks, and can choose the wrong order."], "caution": "The crystal's structure or ground state is in some doubt; see the notes after the results.", "values": {"mean_charges_e": {"Ba": 1.49, "Fe": 0.89, "N": -0.79}, "charges_of_unlike_sites_e": {"N1": -0.4, "N2": -1.45, "N3": -0.54}, "mean_basin_volumes_Å3": {"Ba": 27.4, "Fe": 16.3, "N": 16.6}}, "structure": {"cell": {"a": 11.74, "b": 4.223, "c": 7.668, "beta": 98.28}, "sites": [["Ba", "4i", 0.1841, 0, 0.2777], ["Fe", "4i", 0.4688, 0, 0.3528], ["N", "4i", 0.363, 0, 0.9847], ["N", "4i", 0.3835, 0, 0.5304], ["N", "4i", 0.411, 0, 0.1296]], "relaxed_in": "r²SCAN", "starting_structure": "a calculated one from the Alexandria database"}, "ground_state": {"method": "r²SCAN", "program": "our DFT code", "energy_above_hull_meV_per_atom": 146, "magnetic_order": "antiferromagnetic"}, "notes_on_the_results": {"notes": ["The remaining notes are on the crystal's structure and ground state.", "The crystal lies 146 meV per atom above another structure of this formula, one from Alexandria in space group Cmcm.", "Without a U, r²SCAN may turn an insulating nitride with moments into a metal: in our tests HSE06 opened a gap of over 0.3 eV in 12 of 40 such metals."]}, "run_times": {"this_property": ["Our DFT code, r²SCAN single point with Bader charges (20 atoms, 288 k-points, spin-polarised): 48 s on 16 vCPUs (AMD EPYC)."]}}